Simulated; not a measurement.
{"formula": "Sc2Ni3Ga9", "space_group": "C2/c", "property": "Bader charges", "method": {"name": "r²SCAN, with Bader's analysis of the density", "program": "our DFT code", "known_error": "In our tests on over 100 crystals, our DFT code's and VASP's mean charges of an element differed by 0.01 e in the median, and by about 0.3 e at most, in perchlorates, where our DFT code's match a calculation with all the electrons."}, "notes": ["Sites are numbered by element in the order of the structure's list, and are given only where an element's atoms differ by 0.05 e or more.", "A Bader charge is not an oxidation state: in a salt it's usually smaller, and in an alloy it also counts how the atoms share the space.", "Our own script averages the atoms' charges, and gives any maximum of the density on a bond between two like atoms of a non-metal or metalloid to those atoms.", "Electrons between the atoms, as in an electride, count as an atom's unless the density has a maximum there."], "structure": {"cell": {"a": 12.547, "b": 7.234, "c": 10.088, "beta": 114.65}, "sites": [["Sc", "8f", 0.1672, 0.0837, 0.2517], ["Ni", "4c", 0.25, 0.25, 0], ["Ni", "8f", 0.0846, 0.2475, 0.5006], ["Ga", "4e", 0, 0.3661, 0.25], ["Ga", "8f", 0.0598, 0.0791, 0.9291], ["Ga", "8f", 0.1078, 0.4143, 0.0678], ["Ga", "8f", 0.1084, 0.3072, 0.7495], ["Ga", "8f", 0.2275, 0.4153, 0.4264]], "relaxed_in": "r²SCAN", "starting_structure": "a calculated one from the Alexandria database"}, "values": {"mean_charges_e": {"Sc": 1.46, "Ni": -0.58, "Ga": -0.13}, "charges_of_unlike_sites_e": {"Ga1": -0.15, "Ga2": -0.16, "Ga3": -0.04, "Ga4": -0.15, "Ga5": -0.17}, "mean_basin_volumes_Å3": {"Sc": 11.6, "Ni": 14.0, "Ga": 15.9}}, "ground_state": {"method": "r²SCAN", "program": "our DFT code", "energy_above_hull_meV_per_atom": 38, "magnetic_order": "none"}, "run_times": {"this_property": ["Our DFT code, r²SCAN single point with Bader charges (28 atoms, 240 k-points): 87 s on 16 vCPUs (Intel Xeon)."]}}